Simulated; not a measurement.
{"formula": "Ba2ZnRuO6", "space_group": "Fm-3m", "property": "magnetocrystalline anisotropy and orbital moments", "method": {"name": "r²SCAN with spin–orbit coupling, by second variation with a local stand-in for r²SCAN's exchange–correlation kernel in the spins' response", "program": "dft", "known_error": "On 20 ferromagnetic metals in our tests, given their measured structures and orders, it had the measured easy direction for 15 and the anisotropy constant within a factor of two for 10, but another order can reverse its sign."}, "notes": ["These values belong to the calculated collinear order, which may well not be the real one, and another order would have others.", "The finest k-mesh has 343 points, with 82 empty bands and a smearing of 0.1 eV.", "By its cubic symmetry the crystal has no anisotropy of second order.", "The remaining notes are on the crystal's structure and ground state.", "Without a U, r²SCAN can turn an insulating oxide or halide with moments into a metal.", "r²SCAN can give a metal moments that are too large, or that the real one lacks, and can choose the wrong order."], "caution": "The crystal's structure or ground state is in some doubt; see the notes after the results.", "structure": {"cell": {"a": 8.068}, "sites": [["Ba", "8c", 0.25, 0.25, 0.25], ["Zn", "4a", 0, 0, 0], ["Ru", "4b", 0.5, 0.5, 0.5], ["O", "24e", 0.261, 0, 0]], "relaxed_in": "r²SCAN", "starting_structure": "a calculated one from the Alexandria database"}, "values": {"anisotropy_constant_MJ_per_m3": null}, "ground_state": {"method": "r²SCAN", "program": "dft", "energy_above_hull_meV_per_atom": 12, "magnetic_order": "ferromagnetic"}, "notes_on_the_results": {"notes": ["None of the figures below is given as a value, since it is an oxide or a halide that comes out as a metal, which is often false and then spoils the anisotropy.", "Spin–orbit coupling is added to the collinear state by second variation. In r²SCAN the spin moments within atomic spheres are Ru 1.06, O 0.08 μB. The net spin moment gives μ₀M = 0.18 T.", "Orbital moments within atomic spheres, in second variation, with the spins along a, and positive where parallel to the atom's spin: Ru −0.056; O −0.002 μB.", "The remaining notes are on the crystal's structure and ground state.", "The Ru ions lie on a symmetry axis and, by a rough count from the net moment, may have their d level partly filled. Uniform strains that split it led to no clearly lower state, but no run started from a Jahn–Teller distortion that alternates from ion to ion. So r²SCAN could have missed a gap that needs such a distortion, or an order of the orbitals or charges.", "The ground state leaves out spin–orbit coupling, which is strong on Ru, and can change or remove the moments, and with them the order and any gap."]}, "run_times": {"this_property": ["r²SCAN single point with force-theorem magnetic anisotropy (10 atoms, 7×7×7 k-mesh, spin-polarised): 32 s on 4 vCPUs (AMD EPYC)."]}}